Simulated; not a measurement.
{"formula": "Sr2Ag4In3", "space_group": "Cmce", "property": "electric field gradients and quadrupole couplings", "method": {"name": "r²SCAN", "program": "dft", "known_error": "In our tests on 74 crystals, 83 quadrupole couplings of various elements lay typically 10% from the measured ones, and within 25% four times in five, though small ones can be far off."}, "notes": ["Spin–orbit coupling is left out, which can move the gradients at and beside In. In our tests it moved some heavy elements' by next to nothing, and Bi's in Bi₂Se₃ by over half."], "caution": "Some of these results are doubtful; see the notes after them.", "values": {"sites": null}, "structure": {"cell": {"a": 6.303, "b": 17.454, "c": 8.012}, "sites": [["Sr", "8f", 0, 0.1019, 0.4027], ["Ag", "8e", 0.25, 0.4275, 0.25], ["Ag", "8f", 0, 0.1668, 0.0086], ["In", "4a", 0, 0, 0], ["In", "8e", 0.25, 0.2619, 0.25]], "relaxed_in": "r²SCAN", "starting_structure": "a calculated one from the Alexandria database"}, "ground_state": {"method": "r²SCAN", "program": "dft", "energy_above_hull_meV_per_atom": 64, "magnetic_order": "none"}, "notes_on_the_results": {"notes": ["The gradients are for atoms at rest. Vzz is the tensor's principal value of largest size, in 10²¹ V/m², and η its asymmetry. C_Q is the size of eQVzz/h, for ¹¹⁵In, which has spin 9/2 and Q = +772 mb (Stone, IAEA, INDC(NDS)-0833, 2021). A site's number counts its element's sites in the structure's order. None is given as a value, since a gradient at In didn't settle.", "The gradient at In1 didn't settle, since its Vzz of about +2.12 changes by 0.54 on a coarser mesh of k-points.", "At In2, Vzz = −7.35 along b (towards a neighbouring Ag) and η = 0.95, so ¹¹⁵In has C_Q = 137 MHz and its highest NQR line at 21.1 MHz. A coarser mesh of k-points changes it by 9%.", "By Löwdin's projections, In2's p orbital along the axis of Vzz holds 0.90 electrons, and the two across it 0.72 each on average. These counts move charge from anions to cations, so they compare only between sites with like neighbours, and to about 0.03 electron. In our tests an imbalance of under 0.2 electron followed the gradient poorly.", "Vzz at other sites: Sr +2.28, Ag1 +10.9, Ag2 +1.82.", "At another element's site that isn't called unsure, a coarser mesh of k-points may change the gradient by up to a quarter, or by 0.04 × 10²¹ V/m² where it is small."]}, "run_times": {"this_property": ["r²SCAN single point with electric field gradients, 2 runs (18 atoms): 17 s (216 k-points) and 31 s (480 k-points) on 16 vCPUs (Intel Xeon).", "r²SCAN single point (18 atoms, 216 k-points): 38 s on 16 vCPUs (Intel Xeon).", "Together these used 23 vCPU-minutes."]}}